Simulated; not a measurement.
{"series": "Loss of I from HfIₙ as a radical, in the gas", "what_changes": "the number of ligands, n", "about": "These values are gathered from the members' own records, and the series may have further members that aren't given here. A pair of members is compared in the methods that have both. The methods disagree on it if two put it in opposite orders, each by more than any stated margin, and it's otherwise too close to tell if one is within that margin. Signs are counted likewise. A percentage is null where the mean size is within the margin. Agreement between methods doesn't show that they're right.", "quantities": [{"quantity": "the reaction's enthalpy at 298 K, in kJ/mol", "methods_and_checks": ["Single points, in Gaussian bases, on PBE0-D3(BJ) structures, with shared vibrational and spin–orbit terms. CCSD(T) is in a triple-zeta basis, with MP2's correction to quadruple zeta. A member may never have been made. The check that follows covers only the members that are marked as within it. On 30 measured transition metals' bond enthalpies (nearly all to F, Cl or methyl, and none of them to Zr or Hf), ωB97M-V is off by a mean of 18 kJ/mol (4.8%), and passes the marks that were set beforehand."], "members": [{"member": "HfI4", "ωB97M-V": 336.5, "PBE0-D3(BJ)": 352.7, "r²SCAN-D4": 349.9, "ωB97M(2)": 360.2, "CCSD(T)": 358.5}, {"member": "HfI3", "note": "In ωB97M-V, HfI2 is a mixture of spins (⟨S²⟩ is 0.33, against 0.00 for a pure singlet), and its energy isn't corrected for that.", "ωB97M-V": 329.8, "PBE0-D3(BJ)": 358.7, "r²SCAN-D4": 367.5, "ωB97M(2)": 356.4, "CCSD(T)": 346.7}, {"member": "HfI2", "note": "In ωB97M-V, HfI2 is a mixture of spins (⟨S²⟩ is 0.33, against 0.00 for a pure singlet), and its energy isn't corrected for that. HfI has a degenerate ground state, whose spin–orbit lowering (about 18 kJ/mol to first order) is treated only roughly, and may be missed in part or wholly. Every method shares that error. Its own record has more doubts.", "ωB97M-V": 362.8, "PBE0-D3(BJ)": 378.4, "r²SCAN-D4": 383.2, "ωB97M(2)": 381.6, "CCSD(T)": 378.1}, {"member": "HfI", "note": "HfI has a degenerate ground state, whose spin–orbit lowering (about 18 kJ/mol to first order) is treated only roughly, and may be missed in part or wholly. Every method shares that error. Hf has a degenerate ground state, whose spin–orbit lowering (about 37 kJ/mol to first order) is treated only roughly, and may be missed in part or wholly. Every method shares that error. Its own record has more doubts.", "ωB97M-V": 292.2, "PBE0-D3(BJ)": 305.2, "r²SCAN-D4": 311.7, "ωB97M(2)": 309.6, "CCSD(T)": 313.0}], "agreement": {"margin": 4.0, "all methods": {"on_each_member's_sign": {"agree": 4, "disagree": 0}, "on_each_pair's_order": {"agree": 5, "disagree": 1}}, "PBE0-D3(BJ) against ωB97M-V": {"on_each_member's_sign": {"agree": 4, "disagree": 0}, "on_each_pair's_order": {"agree": 5, "disagree": 1}, "mean_difference": 18.4, "mean_absolute_difference_as_percent_of_the_mean_size": 5.6, "mean_absolute_difference_in_changes_between_members_as_percent_of_their_mean_size": 22.1}, "r²SCAN-D4 against ωB97M-V": {"on_each_member's_sign": {"agree": 4, "disagree": 0}, "on_each_pair's_order": {"agree": 5, "disagree": 1}, "mean_difference": 22.7, "mean_absolute_difference_as_percent_of_the_mean_size": 6.9, "mean_absolute_difference_in_changes_between_members_as_percent_of_their_mean_size": 33.8}, "ωB97M(2) against ωB97M-V": {"on_each_member's_sign": {"agree": 4, "disagree": 0}, "on_each_pair's_order": {"agree": 5, "disagree": 0, "too_close_to_tell": 1}, "mean_difference": 21.6, "mean_absolute_difference_as_percent_of_the_mean_size": 6.5, "mean_absolute_difference_in_changes_between_members_as_percent_of_their_mean_size": 14.9}, "CCSD(T) against ωB97M-V": {"on_each_member's_sign": {"agree": 4, "disagree": 0}, "on_each_pair's_order": {"agree": 6, "disagree": 0}, "mean_difference": 18.8, "mean_absolute_difference_as_percent_of_the_mean_size": 5.7, "mean_absolute_difference_in_changes_between_members_as_percent_of_their_mean_size": 11.0}}}, {"quantity": "the length of the bond that breaks, in Å", "methods_and_checks": ["Relaxed in PBE0-D3(BJ), in the DFT code. On 33 measured gas-phase bond lengths, PBE0-D3(BJ) is off by a mean of 0.009 Å (0.5%), and passes the marks that were set beforehand."], "members": [{"member": "HfI4", "PBE0-D3(BJ)": 2.662}, {"member": "HfI3", "PBE0-D3(BJ)": 2.666}, {"member": "HfI2", "PBE0-D3(BJ)": 2.672}, {"member": "HfI", "PBE0-D3(BJ)": 2.677}]}]}